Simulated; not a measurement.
{"formula": "BaCo(CO3)2", "space_group": "P-1", "property": "band gap", "method": {"name": "HSE06, without phonons or spin–orbit coupling", "program": "dft", "known_error": "In our tests on 44 magnetic insulators of 3d metals, HSE06 missed the measured gap, mostly an edge of absorption, by 0.7 eV on average, and was usually too wide."}, "notes": ["Whether the gap is direct is judged in the zone of the magnetic cell, which is twice as large as the crystal's primitive cell and folds its bands.", "Excitations within a partly filled d shell can absorb light far below this gap.", "The remaining notes are on the crystal's structure and ground state.", "The crystal's structure is within 0.1 Å of space group R-3.", "r²SCAN+U can choose the wrong magnetic order, or give one to a crystal that really has none.", "With a U, an order of the d orbitals can distort a crystal far more than it really does."], "values": {"band_gap_eV": 4.78, "gap_type": "indirect", "least_direct_gap_eV": 4.85, "sizes_of_the_largest_moments_within_atomic_spheres_μB": {"Co": 2.65}}, "structure": {"cell": {"a": 5.021, "b": 5.024, "c": 6.364, "alpha": 66.96, "beta": 89.83, "gamma": 60.12}, "sites": [["Ba", "1a", 0, 0, 0], ["Co", "1f", 0.5, 0, 0.5], ["C", "2i", 0.2408, 0.5213, 0.716], ["O", "2i", 0.0455, 0.3902, 0.2757], ["O", "2i", 0.339, 0.711, 0.7229], ["O", "2i", 0.4382, 0.2267, 0.7239]], "relaxed_in": "r²SCAN+U (U = 2.3 eV on Co)", "starting_structure": "a calculated one from the Alexandria database"}, "ground_state": {"method": "r²SCAN+U", "program": "dft", "energy_above_hull_meV_per_atom": 26, "band_gap_eV": 3.53, "magnetic_order": "antiferromagnetic"}, "notes_on_the_results": {"notes": ["The remaining notes are on the crystal's structure and ground state.", "The crystal's relaxation began in space group R-3 with 10 atoms in the primitive cell, and didn't keep that symmetry."]}, "run_times": {"this_property": ["HSE06 single point with band energies (20 atoms, 24 k-points, bands at 4 k-points, spin-polarised): 44 s on 16 vCPUs (AMD EPYC)."]}}